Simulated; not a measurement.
{"formula": "Cs2NaAlAs2", "space_group": "Ibam", "property": "electric field gradients and quadrupole couplings", "method": {"name": "r²SCAN+rVV10", "program": "dft", "known_error": "In our tests on 74 crystals, 83 quadrupole couplings of various elements lay typically 10% from the measured ones, and within 25% four times in five, though small ones can be far off."}, "notes": ["The gradients are for atoms at rest. Vzz is the tensor's principal value of largest size. A coupling is the size of eQVzz/h, for the isotope's tabulated quadrupole moment Q (Stone, IAEA, INDC(NDS)-0833, 2021).", "The remaining notes are on the crystal's structure and ground state.", "The gap in r²SCAN+rVV10 is typically 20 to 30% too narrow, by our tests."], "values": {"sites": {"Cs": {"Vzz_1e21_V_per_m2": -4.58, "asymmetry": 0.35, "isotope": "133Cs", "quadrupole_coupling_size_MHz": 0.38, "highest_NQR_line_MHz": 0.08}, "Na": {"Vzz_1e21_V_per_m2": 1.24, "asymmetry": 0.53, "isotope": "23Na", "quadrupole_coupling_size_MHz": 3.12, "highest_NQR_line_MHz": 1.63}, "Al": {"Vzz_1e21_V_per_m2": 0.113, "asymmetry": 0.1, "isotope": "27Al", "quadrupole_coupling_size_MHz": 0.4, "highest_NQR_line_MHz": 0.12}, "As": {"Vzz_1e21_V_per_m2": -6.86, "asymmetry": 0.26, "Vzz_axis": "at 88° to its shortest bond (to Al)", "isotope": "75As", "quadrupole_coupling_size_MHz": 51.6, "highest_NQR_line_MHz": 26.1}}}, "structure": {"cell": {"a": 6.856, "b": 16.257, "c": 6.558}, "sites": [["Cs", "8j", 0.2264, 0.176, 0], ["Na", "4a", 0, 0, 0.25], ["Al", "4b", 0.5, 0, 0.25], ["As", "8j", 0.2002, 0.4161, 0]], "relaxed_in": "r²SCAN+rVV10", "starting_structure": "a calculated one, made by putting other elements into a structure from the Materials Project or the Crystallography Open Database and relaxing it with the learned potential PET-OMat"}, "ground_state": {"method": "r²SCAN+rVV10", "program": "dft", "energy_above_hull_meV_per_atom": 0, "magnetic_order": "none"}, "notes_on_the_results": {"notes": ["By Löwdin's projections, As's p orbital along the axis of Vzz holds 1.48 electrons, and the two across it 1.29 each on average. These counts move charge from anions to cations, so they compare only between sites with like neighbours, and to about 0.03 electron. In our tests an imbalance of under 0.2 electron followed the gradient poorly."]}, "run_times": {"this_property": ["r²SCAN+rVV10 single point with electric field gradients (12 atoms, 120 k-points): 49 s on 4 vCPUs (Intel Xeon).", "r²SCAN+rVV10 single point (12 atoms, 120 k-points): 37 s on 4 vCPUs (Intel Xeon).", "Together these used 5.7 vCPU-minutes."]}}